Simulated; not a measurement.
{"formula": "NpBr4", "space_group": "P2/c", "property": "band gap", "method": {"name": "HSE06, without phonons or spin–orbit coupling", "program": "dft", "known_error": "We have no test on such magnets, and in our tests on four magnetic dioxides of actinides HSE06 missed the measured gap by 0.3 eV on average."}, "notes": ["The least direct gap is taken within one spin.", "HSE06 with spin–orbit coupling isn't set up here for magnets.", "Spin–orbit coupling, which is left out, splits a partly filled f shell, and may change this gap markedly.", "Coordinates of k are in the reciprocal axes of the conventional cell.", "The remaining notes are on the crystal's structure and ground state.", "A partly filled 5f shell has several states in r²SCAN, and a calculation can end in one that is up to 0.1 eV per atom above the lowest, with another gap and another ranking of the magnetic orders.", "The ground state's moments on neptunium are the spins alone, without the orbital moments that spin–orbit coupling brings. The real moments on neptunium, and their order, may be quite different, or they may vanish.", "r²SCAN puts the filled 5f levels of neptunium too high and the empty ones too low, so the real gap may be much wider than r²SCAN's, as it was by 1.5 to 2 eV in our tests of three dioxides.", "r²SCAN+rVV10 can choose the wrong magnetic order, or give one to a crystal that really has none."], "caution": "The crystal's structure or ground state is in some doubt; see the notes after the results.", "values": {"band_gap_eV": 2.31, "gap_type": "indirect", "valence_top_at": "Γ", "conduction_bottom_at": "zone-boundary point k = (0.5, 0, 0)", "least_direct_gap_eV": 2.36, "least_direct_gap_at": "Γ", "band_gap_with_spin_orbit_eV": null}, "structure": {"cell": {"a": 6.871, "b": 7.779, "c": 7.048, "beta": 111.43}, "sites": [["Np", "2e", 0, 0.1548, 0.25], ["Br", "4g", 0.2425, 0.1171, 0.0017], ["Br", "4g", 0.2602, 0.3802, 0.4923]], "relaxed_in": "r²SCAN+rVV10", "starting_structure": "a calculated one from the Open Quantum Materials Database"}, "ground_state": {"method": "r²SCAN+rVV10", "program": "dft", "energy_above_hull_meV_per_atom": 15, "band_gap_eV": 1.04, "magnetic_order": "ferromagnetic", "kind_of_order_is_decided_in_this_method": false}, "notes_on_the_results": {"notes": ["Both edges belong to the majority spin.", "The remaining notes are on the crystal's structure and ground state.", "The crystal lies 15 meV per atom above another structure of this formula, one built by analogy with a form of ThBr₄, in space group I4_1/a.", "The magnetic order is undecided, since the lowest states are too close to rank with confidence.", "The gap depends on the order: in r²SCAN+rVV10 and on the same k-points, another state, with opposed spins and no net moment, has a gap that is 0.13 eV wider.", "The magnetic order is in doubt, since the runs that ranked the orders may have filled the orbitals differently."]}, "run_times": {"this_property": ["HSE06 single point with band energies, 2 runs (10 atoms, 3×3×3 k-mesh, bands at 8 k-points, spin-polarised): 5.3 to 5.5 min each on 16 vCPUs (Intel Xeon).", "PBEsol+U single point, 2 runs (10 atoms, 8 k-points, spin-polarised): 11 to 41 s each on 4 vCPUs (Intel Xeon).", "PBEsol+U search for the lowest filling of the orbitals (10 atoms, 8 k-points, spin-polarised, light settings): 3.3 min on 4 vCPUs (Intel Xeon).", "Together these used 3.2 vCPU-hours."]}}